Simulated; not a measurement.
{"formula": "BaSe2", "space_group": "C2/m", "property": "relaxed structure and formation energy", "method": {"name": "r²SCAN+rVV10", "program": "dft"}, "notes": ["The hull is built from a list of measured and predicted phases of these elements, in the same method. Most of those were relaxed by a learned potential and then loosely by DFT, which in a few left the potential's cell as it was.", "The formation energy is relative to bcc Ba and trigonal Se."], "caution": "Some of these results are doubtful; see the notes after them.", "structure": {"cell": {"a": 6.373, "b": 6.24, "c": 5.275, "beta": 114.93}, "sites": [["Ba", "2a", 0, 0, 0], ["Se", "4i", 0.4358, 0, 0.7467]], "relaxed_in": "r²SCAN+rVV10", "before_relaxation": {"source": "a calculated one from the Alexandria database", "space_group": "P-1", "cell": {"a": 4.494, "b": 4.494, "c": 5.352, "alpha": 75.21, "beta": 73.96, "gamma": 89.17}, "sites": [["Ba", "1a", 0, 0, 0], ["Se", "2i", 0.4344, 0.4429, 0.2491]]}}, "values": {"formation_energy_eV_per_atom": -1.597, "energy_above_hull_meV_per_atom": 45, "cohesive_energy_eV_per_atom": 4.14, "band_gap_eV": 0.96, "gap_is_direct": true, "least_direct_gap_eV": 0.96, "density_g_per_cm3": 5.15, "volume_Å3_per_atom": 31.7, "magnetic_order": "none", "dimensions_of_bonding": 3, "is_polar": false, "nearest_neighbours_Å": {"Se–Se": 2.44, "Ba–Se": 3.27}, "neighbours": {"Ba": "10 Se at 3.27 to 3.74 Å", "Se": "1 Se at 2.44 Å and 5 Ba at 3.27 to 3.74 Å"}, "lowest_mixture_of_other_formulas": [{"formula": "BaSe3", "space_group": "P-42_1m", "share_of_atoms": 0.667, "formation_energy_eV_per_atom": -1.266, "structure_is_from": "the Materials Project"}, {"formula": "BaSe", "space_group": "Fm-3m", "share_of_atoms": 0.333, "formation_energy_eV_per_atom": -2.395, "structure_is_from": "the Materials Project"}], "energy_above_that_mixture_meV_per_atom": 45}, "measured": ["Measured on BaSe2 (ThC2 type, C2/c): density 4.94 g/cm³ (X-ray diffraction).", "Measured on BaSe2 (C2/c): volume 33.10 Å³/atom (diffraction)."], "notes_on_the_results": {"notes": ["DFT reaches this structure both by itself and after a learned potential has taken the relaxation's first steps. No distortion of lower symmetry was looked for, except any that an order of spins or orbitals brings, so the crystal may be unstable against one.", "The crystal's relaxation began in space group P-1 with 3 atoms in the primitive cell, and ended within 0.03 Å of the higher symmetry of space group C2/m.", "Through its 10 Se, Ba shares faces with 4 Ba, and edges with 12 Ba.", "The strongest bonds, judged by their lengths, form a three-dimensional network, which would be layers without the Ba–Se bonds of 3.74 Å or more.", "Another structure of this formula, a measured one (COD 7221479) in space group C2/c, lies 35 meV per atom below the crystal. That structure has a formation energy of −1.632 eV per atom and 33.0 Å³ per atom, and is listed with 6 atoms in its primitive cell. On its own mesh of k-points, that structure's gap is 1.0 eV in r²SCAN+rVV10.", "No moments survive from a start with parallel spins.", "The band gap is direct, at the zone-boundary point k = (0.5, 0.5, −0.5). Here k is in the reciprocal axes of the conventional cell.", "At its size, the gap in r²SCAN+rVV10 is typically 20 to 40% too narrow, by our tests, and can be under half the real one."], "on_the_method": {"known_error": "On compounds with a large volume per atom in our tests, it missed measured formation enthalpies by 0.06 eV per atom and volumes by 1.7% on average. Its competing phases and elements may have used any of our builds. Put on one zero, their energies agreed within 0.13 meV per atom in nine of ten, but about one magnetic run in fifty ended in another state."}}, "run_times": {"relaxation_and_ground_state": ["The learned potential PET-MAD, first guess at the structure, which DFT may not use (3 atoms): 9 s on 4 vCPUs (AMD EPYC).", "r²SCAN+rVV10 single point, 2 runs (3 atoms, 96 k-points, spin-polarised): 9 to 12 s each on 4 vCPUs (AMD EPYC).", "r²SCAN+rVV10 relaxation, 2 runs (3 atoms): 9 s (75 k-points, 5 steps) and 12 s (96 k-points, 8 steps) on 4 vCPUs (AMD EPYC).", "r²SCAN+rVV10 relaxation, 2 runs (3 atoms): 9 s (200 k-points, 6 steps) and 11 s (432 k-points, 5 steps) on 16 vCPUs (AMD EPYC).", "r²SCAN+rVV10 single point with band energies, 4 runs (3 atoms, 96 k-points): from 7 s (bands at 15 k-points) to 10 s (bands at 44 k-points) on 4 vCPUs (AMD EPYC), summing to 34 s.", "Together these used 11 vCPU-minutes."]}}